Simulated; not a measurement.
{"formula": "BaIn(BO3)F2", "space_group": "P6_3/m", "property": "electric field gradients and quadrupole couplings", "method": {"name": "r²SCAN", "program": "dft", "known_error": "In our tests on 74 crystals, 83 quadrupole couplings of various elements lay typically 10% from the measured ones, and within 25% four times in five, though small ones can be far off."}, "notes": ["The gradients are for atoms at rest. Vzz is the tensor's principal value of largest size. A coupling is the size of eQVzz/h, for the isotope's tabulated quadrupole moment Q (Stone, IAEA, INDC(NDS)-0833, 2021).", "Spin–orbit coupling is left out, which can move the gradients at and beside In. In our tests it moved some heavy elements' by next to nothing, and Bi's in Bi₂Se₃ by over half.", "The remaining notes are on the crystal's structure and ground state.", "The gap in r²SCAN is typically 20 to 30% too narrow, by our tests."], "structure": {"cell": {"a": 5.022, "c": 9.76}, "sites": [["Ba", "2b", 0, 0, 0], ["In", "2c", "1/3", "2/3", 0.25], ["B", "2d", "2/3", "1/3", 0.25], ["O", "6h", 0.3673, 0.0962, 0.25], ["F", "4f", "1/3", "2/3", 0.0336]], "relaxed_in": "r²SCAN", "starting_structure": "a calculated one from the Open Quantum Materials Database"}, "values": {"sites": {"Ba": {"Vzz_1e21_V_per_m2": -3.84, "asymmetry": 0.0, "isotope": "137Ba", "quadrupole_coupling_size_MHz": 21.9, "highest_NQR_line_MHz": 11.0}, "In": {"Vzz_1e21_V_per_m2": 5.12, "asymmetry": 0.0, "Vzz_axis": "along c (towards a neighbouring F)", "isotope": "115In", "quadrupole_coupling_size_MHz": 95.5, "highest_NQR_line_MHz": 15.9}, "B": {"Vzz_1e21_V_per_m2": 2.7, "asymmetry": 0.0, "isotope": "11B", "quadrupole_coupling_size_MHz": 2.65, "highest_NQR_line_MHz": 1.32}, "O": {"Vzz_1e21_V_per_m2": 5.57, "asymmetry": 0.11, "isotope": "17O", "quadrupole_coupling_size_MHz": 3.45, "highest_NQR_line_MHz": 1.03}, "F": {"Vzz_1e21_V_per_m2": 5.43, "asymmetry": 0.0}}}, "ground_state": {"method": "r²SCAN", "program": "dft", "energy_above_hull_meV_per_atom": 66, "magnetic_order": "none"}, "notes_on_the_results": {"notes": ["By Löwdin's projections, In's p orbital along the axis of Vzz holds 0.34 electrons, and the two across it 0.37 each on average. These counts move charge from anions to cations, so they compare only between sites with like neighbours, and to about 0.03 electron. In our tests an imbalance of under 0.2 electron followed the gradient poorly."]}, "run_times": {"this_property": ["r²SCAN single point with electric field gradients (16 atoms, 256 k-points): 14 s on 4 vCPUs (AMD EPYC).", "r²SCAN single point (16 atoms, 256 k-points): 21 s on 4 vCPUs (AMD EPYC).", "Together these used 2.3 vCPU-minutes."]}}